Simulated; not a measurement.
{"formula": "YAlO3", "space_group": "R-3c", "property": "relaxed structure and formation energy", "method": {"name": "r²SCAN", "program": "dft", "known_error": "On oxides and halides in our tests, it missed measured formation enthalpies by 0.07 eV per atom and volumes by 1% on average. Its competing phases and elements may have used any of our builds. Put on one zero, their energies agreed within 0.13 meV per atom in nine of ten, but about one magnetic run in fifty ended in another state."}, "notes": ["A learned potential took the relaxation's first steps, and DFT finished it. No distortion of lower symmetry was looked for, except any that an order of spins or orbitals brings, so the crystal may be unstable against one.", "The hull is built from a list of measured and predicted phases of these elements, in the same method. Most of those were relaxed by a learned potential and then loosely by DFT, which in a few left the potential's cell as it was.", "In our tests the cohesive energies of 22 transition metals missed by 0.4 eV per atom on average, and a compound carries its elements' errors in proportion.", "The formation energy is relative to hcp Y (ferromagnetic in r²SCAN, unlike the real metal; the moments lower that metal by about 40 meV per Y atom), fcc Al and O₂ molecules.", "The relaxed crystal is itself among the listed phases, one from the Materials Project.", "The gap in r²SCAN is typically 20 to 30% too narrow, by our tests."], "structure": {"cell": {"a": 5.261, "c": 12.638}, "sites": [["Y", "6a", 0, 0, 0.25], ["Al", "6b", 0, 0, 0], ["O", "18e", 0.4264, 0, 0.25]], "relaxed_in": "r²SCAN", "before_relaxation": {"source": "a calculated one from the Open Quantum Materials Database", "space_group": "R-3c", "cell": {"a": 5.275, "c": 12.672}, "sites": [["Y", "6a", 0, 0, 0.25], ["Al", "6b", 0, 0, 0], ["O", "18e", 0.4266, 0, 0.25]]}}, "values": {"formation_energy_eV_per_atom": -3.612, "energy_above_hull_meV_per_atom": 26, "cohesive_energy_eV_per_atom": 6.86, "band_gap_eV": 5.67, "gap_is_direct": false, "least_direct_gap_eV": 5.71, "density_g_per_cm3": 5.39, "volume_Å3_per_atom": 10.1, "magnetic_order": "none", "dimensions_of_bonding": 3, "is_polar": false, "nearest_neighbours_Å": {"Al–O": 1.89, "Y–O": 2.24}, "neighbours": {"Y": "9 O (3 at 2.24 and 6 at 2.63 Å) [3 more O at 3.02 Å]", "Al": "6 O at 1.89 Å [AlO₆ octahedron]", "O": "2 Al at 1.89 Å (156° apart) and 3 Y (1 at 2.24 and 2 at 2.63 Å)"}, "shortest_distances_of_other_pairs_Å": {"Y–Al": 3.16, "Y–Y": 3.7, "Al–Al": 3.7}, "lowest_mixture_of_other_formulas": [{"formula": "Y3Al5O12", "space_group": "Ia-3d", "share_of_atoms": 0.8, "formation_energy_eV_per_atom": -3.578, "structure_is_from": "the Materials Project"}, {"formula": "Y2O3", "space_group": "Ia-3", "share_of_atoms": 0.2, "formation_energy_eV_per_atom": -3.871, "structure_is_from": "the Materials Project"}], "energy_above_that_mixture_meV_per_atom": 24}, "measured": ["Measured on YAlO3 (perovskite, Pnma): density 5.35 g/cm³ (from unit-cell volume).", "Measured on YAlO3 (Pnma): density 5.37 g/cm³ (298 K, Ce-activated).", "Measured on YAlO3 (perovskite, Pnma): formation enthalpy -1813.4 kJ/mol (298 K).", "Measured on YAlO3 (perovskite, Pnma): formation enthalpy -1813.4 kJ/mol, or -3.7589 eV/atom (298 K).", "Measured on YAlO3 (P63/mmc): volume 12.34 Å³/atom (diffraction)."], "notes_on_the_results": {"notes": ["Through its 9 O, Y shares faces with 2 Al, edges with 6 Y and 6 Al, and corners with 6 Y. Through its 6 O, Al shares faces with 2 Y, edges with 6 Y, and corners with 6 Al (Al–O–Al 156°).", "The crystal lies 26 meV per atom above another structure of this formula, one from the Materials Project in space group Pnma. That structure has a formation energy of −3.638 eV per atom and 10.2 Å³ per atom, and is listed with 20 atoms in its primitive cell. On its own mesh of k-points, that structure's gap is 6.3 eV in r²SCAN. The Materials Project or the COD lists a sample in that space group.", "No moments survive from a start with parallel spins.", "The band gap is indirect, from Γ to a point near k = (0.12, 0, 0.13). At their nearest, the two edges' k-points lie 0.18 Å⁻¹ apart. The least direct gap lies at a point near k = (0.09, 0, 0.03). Here k is in the reciprocal axes of the conventional cell."]}, "run_times": {"relaxation_and_ground_state": ["The learned potential PET-MAD, first guess at the structure, which DFT may not use (10 atoms): 15 s on 4 vCPUs (AMD EPYC).", "r²SCAN single point, 2 runs (10 atoms): 6 s (7×7×7 k-mesh) and 14 s (108 k-points, spin-polarised) on 4 vCPUs.", "r²SCAN relaxation (10 atoms, 108 k-points, 5 steps): 7 s on 4 vCPUs (AMD EPYC).", "r²SCAN single point with band energies, 2 runs (10 atoms, 108 k-points): 4 s (bands at 15 k-points) and 7 s (bands at 66 k-points) on 4 vCPUs (AMD EPYC).", "Together these used 3.5 vCPU-minutes."]}}